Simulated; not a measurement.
{"formula": "CdReO4I", "space_group": "C2/m", "property": "effective masses", "method": {"name": "r²SCAN without spin–orbit coupling or phonons, as the bare bands' conductivity masses, averaged over each edge's carriers at 300 K", "program": "The DFT code and BoltzTraP2 26.3.1"}, "notes": ["A carrier's mass is the harmonic mean over directions.", "The distance to the next band is the least at one k-point, among the states within 0.1 eV of the edge.", "Spin–orbit coupling on its heavy atoms can change the masses markedly.", "Values are capped at 50 mₑ. A heavier mass is only rough, and the interpolation's noise can make it far too light.", "Coordinates of k are in the reciprocal axes of the conventional cell.", "The remaining notes are on the crystal's structure and ground state.", "The gap of an oxide of Zn, Cd, In or tetravalent Sn in r²SCAN is often half the real one."], "caution": "Some of these results are doubtful; see the notes after them.", "values": {"electron_mass_mₑ": 5.3, "electron_masses_by_direction_mₑ": {"along b": 3.1, "along a": 7.3, "normal to the ab plane": 9.7}, "electron_density_of_states_mass_mₑ": 6.3, "effective_density_of_conduction_states_at_300_K_per_cm3": 3.9e+20, "conduction_bottom_at": "near k = (0.77, 0, −0.12)", "distance_to_the_next_conduction_band_eV": 0.01, "hole_mass_mₑ": 2.9, "hole_masses_by_direction_mₑ": {"along b": 1.2, "along a": 5.0, "normal to the ab plane": "over 50"}, "hole_density_of_states_mass_mₑ": 4.8, "effective_density_of_valence_states_at_300_K_per_cm3": 2.6e+20, "valence_top_at": "zone-boundary point k = (1, 0, −0.5)", "distance_to_the_next_valence_band_eV": 0.42}, "structure": {"cell": {"a": 9.946, "b": 7.399, "c": 10.167, "beta": 119.45}, "sites": [["Cd", "4i", 0.1718, 0, 0.2057], ["Re", "4i", 0.3703, 0, 0.655], ["O", "4i", 0.243, 0, 0.4627], ["O", "4i", 0.4419, 0, 0.3135], ["O", "8j", 0.1628, 0.3109, 0.2659], ["I", "4i", 0.1549, 0, 0.9191]], "relaxed_in": "r²SCAN", "starting_structure": "a calculated one from the Alexandria database"}, "ground_state": {"method": "r²SCAN", "program": "dft", "energy_above_hull_meV_per_atom": 14, "magnetic_order": "none"}, "notes_on_the_results": {"notes": ["Holes, whose edge lies at the zone-boundary point k = (1, 0, −0.5): 1.22 mₑ along b, 4.99 along a and 1600 normal to the ab plane, with a harmonic mean of 2.95. Their density-of-states mass, with all bands and valleys, is 4.81 mₑ. At the edge's own wavevector, the next band lies 0.52 eV lower. Among the states within 0.1 eV of the edge, that vertical distance falls to about 0.42 eV."], "on_the_method": {"known_error": "We have no test on bands as narrow as its electrons', whose masses depend strongly on the functional, and whose real carriers often hop as small polarons, while in our tests the holes' masses of nine semiconductors were 13% off HSE06's."}}, "run_times": {"this_property": ["r²SCAN single point with band energies, 4 runs (14 atoms, 36 k-points): from 11 s (bands at 55 k-points) to 31 s (bands at 320 k-points) on 16 vCPUs (Intel Xeon), summing to 93 s.", "r²SCAN single point with band energies (14 atoms, 36 k-points, bands at 1 k-point): 10 s on 4 vCPUs (Intel Xeon).", "BoltzTraP2, band interpolation and Boltzmann transport (14 atoms, 6 bands, 303 irreducible k-points): 5 s on 4 vCPUs (AMD EPYC).", "Together these used 26 vCPU-minutes."]}}